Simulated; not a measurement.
{"formula": "ZrCr5P3", "space_group": "P2_1/m", "property": "orbital make-up of the electronic states", "method": {"name": "r²SCAN, with Löwdin's projections of the states", "program": "our DFT code", "known_error": "In our tests on 61 crystals, our DFT code and VASP agreed within 0.05 eV on a centre and 1 point on a share nine times in ten, but another choice of orbitals often changes a share by 10 to 60% of itself, and typically moves a centre by 0.1 eV, or by 0.3 for an early metal's d and 0.7 for a metal's p."}, "notes": ["Our DFT code projects the states on free atoms' orbitals, made orthogonal by Löwdin's method, and our own script averages over energy, so counts and shares are approximate.", "A shell's centre is the mean energy of the middle 80% of its filled states, over all its element's atoms, and its marks are the means around their 10% and 90% points. Its count includes its share of the bonds, so a formally empty shell has one too.", "Energies are from the Fermi level, and states are counted down to −17 eV. A shell may have gaps between its marks, so its centre is a mean and needn't be a level. Weight in a distant band can pull a mark far out, and the centre too.", "Densities of states are of both spins, and are converged to about 5%, except beside narrow peaks and in dips. Those at the Fermi level are averaged over about 0.1 eV, so beside a steep edge they take in its tail.", "The rest of the states lies in shells that aren't named, such as most elements' outer s, or in no orbital, as between the atoms. Most metals' empty p shells aren't projected on, so their neighbours' counts and shares take in part of that weight.", "The remaining notes are on the crystal's structure and ground state.", "r²SCAN puts the magnetic metals Cr, Fe and Co too low in energy beside many of their compounds, so one that has been made can seem unstable, most of all where that element is among its competing phases.", "r²SCAN can give a metal moments that are too large, or that the real one lacks, and can choose the wrong order.", "r²SCAN's large moments on Cr made several metals' volumes over 5% too large in our tests."], "values": {"filled_shells": {"Zr 4d": {"electrons_per_atom": 3.2, "centre_eV": -2.92, "lower_mark_eV": -7.8, "upper_mark_eV": -0.5}, "Cr 3d": {"electrons_per_atom": 5.2, "centre_eV": -2.32, "lower_mark_eV": -5.4, "upper_mark_eV": -0.6}, "P 3p": {"electrons_per_atom": 3.7, "centre_eV": -5.03, "lower_mark_eV": -6.7, "upper_mark_eV": -2.6}}, "states_at_the_fermi_level_per_eV_per_atom": 0.42, "mean_states_per_eV_per_atom_in_ranges_from_the_fermi_level": {"−1.5 to 0 eV": 0.81, "−0.3 to 0 eV": 0.55, "0 to 0.3 eV": 0.34, "0 to 1.5 eV": 0.79}, "shares_at_the_fermi_level_percent": {"Cr 3d": 75, "Zr 4d": 11, "P 3p": 6, "the rest": 7}, "states_at_the_fermi_level_per_eV_per_atom_of_its_element": {"Zr 4d": 0.43, "Cr 3d": 0.57, "P 3p": 0.08}}, "structure": {"cell": {"a": 7.07, "b": 3.633, "c": 9.468, "beta": 99.87}, "sites": [["Zr", "2e", 0.1941, 0.25, 0.2789], ["Cr", "2e", 0.088, 0.25, 0.5928], ["Cr", "2e", 0.3723, 0.25, 0.0057], ["Cr", "2e", 0.4598, 0.25, 0.5778], ["Cr", "2e", 0.6828, 0.25, 0.2258], ["Cr", "2e", 0.8633, 0.25, 0.9932], ["P", "2e", 0.087, 0.25, 0.8344], ["P", "2e", 0.5699, 0.25, 0.8275], ["P", "2e", 0.7632, 0.25, 0.492]], "relaxed_in": "r²SCAN", "starting_structure": "a measured one from the Crystallography Open Database"}, "ground_state": {"method": "r²SCAN", "program": "our DFT code", "energy_above_hull_meV_per_atom": 6, "magnetic_order": "antiferromagnetic"}, "notes_on_the_results": {"notes": ["Within 1.5 eV of the Fermi level the density of states, per eV and atom and averaged over about 0.1 eV, is highest (1.12) at −1.40 eV. Within 1.5 eV of the Fermi level it is lowest (0.31) at +0.15 eV."]}, "run_times": {"this_property": ["Our DFT code, r²SCAN single point with density of states (36 atoms, 120 k-points, 630-point k-mesh for the density of states, spin-polarised): 9.4 min on 16 vCPUs (AMD EPYC)."]}}